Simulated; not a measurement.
{"formula": "LaCuO2", "space_group": "R-3m", "property": "point defect", "of": {"defect": "interstitial H"}, "method": {"name": "DD-RSH-CAM supercell at one k-point, with the atoms held where r²SCAN left them after a search in PBEsol, and corrected for its size", "program": "VASP 6.6.1, with our DFT code for the band gap and the permittivities, and pydefect 0.10.1 for the correction", "known_error": "Hydrogen's levels were 0.13 eV from measured ones on average in eight semiconductors, though in wide gaps it came out deep where a shallow state is also seen."}, "notes": ["Charges from +1 to −3 were calculated, in a supercell of 48 atoms whose images lie 9.8 Å apart. There, at one mean-value k-point, away from Γ, VASP relaxed 17 defect structures with PBEsol, and then, with r²SCAN, the best at each charge that the defect held. A relaxation stops, often at its first step in the second functional, once it is predicted to gain under 4 meV more in the first or 8 meV in the second, and that gain is counted. One that runs out of steps may have up to 50 meV left. The size correction (after Kumagai and Oba) uses a static permittivity of 8.3 to 14.2 by axis.", "The study in r²SCAN has these doubts. A charge more negative than −1 would be unusual for this defect, and isn't counted. Its last electrons may be trapped on the host's atoms beside it. Whether a charge more negative than −1 is stable isn't known, since that turns on an energy that this method can't give. The hybrid ran only on its structures, so a level beside a charge of −3 isn't settled here either.", "Only its likeliest places were calculated, so a lower one may have been missed. Only the nearest neighbours are listed, so longer bonds may be left out.", "The remaining notes are on the crystal's structure and ground state.", "r²SCAN binds monovalent Cu in oxides too weakly against divalent Cu and the metal, by about 0.1 eV for each Cu atom in our test against measurement. So it makes Cu₂O unstable against CuO and Cu, though the real one is stable.", "r²SCAN puts Cu's and Ag's filled d levels too high, so such a compound's gap is typically 0.8 to 1.5 eV too narrow, and can close."], "caution": "Some of these results are doubtful; see the notes after them.", "values": {"host_band_gap_eV": 4.77, "stable_charges": [1, -1], "further_charges_may_be_stable": true, "transition_levels": [{"charges": "+1/-1", "above_valence_band_eV": 3.02, "below_conduction_band_eV": 1.75}]}, "structure": {"cell": {"a": 3.853, "c": 16.889}, "sites": [["La", "3a", 0, 0, 0], ["Cu", "3b", 0, 0, 0.5], ["O", "6c", 0, 0, 0.3937]], "relaxed_in": "r²SCAN", "starting_structure": "a measured one from the Crystallography Open Database"}, "ground_state": {"method": "r²SCAN", "program": "our DFT code", "energy_above_hull_meV_per_atom": 19, "magnetic_order": "none"}, "notes_on_the_results": {"notes": ["VASP then ran DD-RSH-CAM on five of the defect's structures and on the perfect cell, with the atoms held. Those are the states that were stable in r²SCAN or might become so, and the hybrid hasn't tested any other charge. The valence-band top is the perfect cell's highest level, moved by r²SCAN's step from its k-point to the true top, and the gap of 4.8 eV is DD-RSH-CAM's by our DFT code. DD-RSH-CAM's share of exact exchange falls from 100% at short range to 22% at long range, which is the inverse of the crystal's electronic permittivity, and is half way between at 0.4 Å. In our tests DD-RSH-CAM gives Cu₂O its measured gap, but makes those of CuCl, CuBr and CuI 0.5 to 0.8 eV too wide.", "As the Fermi level rises through the gap, the defect's charge seems to go from +1 to −1, then −3. (+1/−1) lies 3.02 eV above the valence-band top and 1.75 eV below the conduction-band bottom. It takes more than one electron at once, but there the charge 0 lies 0.03 eV higher, so near that a negative U isn't shown. (−1/−3) isn't settled, and came out 4.38 eV above the valence-band top and 0.38 eV below the conduction-band bottom. It takes more than one electron at once (negative U), and there the charge −2 lies 0.34 eV higher.", "Counting from the valence-band top, the study from r²SCAN's energies, in HSE06's gap of 3.9 eV, has (+1/0) at 1.98 eV; (0/−1) at 2.36 eV; (−1/−3) at 3.56 eV. That puts (+1/0) 1.88 eV, (0/−1) 1.51 eV and (−1/−3) 0.31 eV below HSE06's conduction-band bottom. Not all of that study's levels are settled.", "At a charge of +1, it has 1 O at 0.99 Å. At a charge of −1, it has 3 Cu at 1.78 to 1.88 Å and 1 La at 2.55 Å. At a charge of −3, it has 3 Cu at 1.82 to 1.91 Å and 1 La at 2.52 Å, and 3 Cu atoms have moved 0.8 to 0.9 Å off their sites.", "At a charge of 0, DD-RSH-CAM leaves a force of 1.0 eV/Å, net of any in the perfect cell, on an atom of a localised state that misses being stable by 0.03 eV, so that state might gain up to some tenths of an eV by relaxing.", "Much of the conduction-band bottom lies on La, whose 4f levels r²SCAN misplaces, so the defect's levels are less sure than usual."]}, "run_times": {"this_property": ["Our DFT code, r²SCAN DFPT permittivity and Born charges with their ground state (4 atoms, 196 k-points, further k-points of its own for the field's response): 17 s on 4 vCPUs (AMD EPYC).", "Our DFT code, RPA@r²SCAN dielectric matrix at one q-point with its ground state (4 atoms, 2×2×2 k-mesh, 650 empty bands, 150 eV screening cutoff): 9 s on 4 vCPUs (Intel Xeon).", "Our DFT code, DD-RSH-CAM single point (4 atoms, 196 k-points): 21 s on 16 vCPUs (AMD EPYC).", "Our DFT code, DD-RSH-CAM's screened stand-in single point with band energies, 2 runs (4 atoms, 196 k-points, bands at 1 k-point): 21 to 24 s each on 16 vCPUs (AMD EPYC).", "Our DFT code, r²SCAN single point (4 atoms, 196 k-points): 6 s on 4 vCPUs (AMD EPYC).", "Our DFT code, HSE06 single point with band energies (4 atoms, 196 k-points, bands at 1 k-point): 17 s on 16 vCPUs (AMD EPYC).", "Our DFT code, r²SCAN single point with band energies (4 atoms, 256 k-points, bands at 4 k-points): 6 s on 4 vCPUs (AMD EPYC).", "Our DFT code, r²SCAN DFPT Γ-point phonons, permittivity and Born charges with their ground state (4 atoms, 196 k-points, further k-points of its own for the field's response): 22 s on 4 vCPUs (AMD EPYC).", "pydefect, finite-size charge corrections, 23 runs: 2 to 4 s each on 4 vCPUs (AMD EPYC), summing to 56 s.", "Its runs, timed or not, include those on the perfect crystal, and the semilocal search for the defect's structures."]}}